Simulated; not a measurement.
{"formula": "Gd2RuAl3", "space_group": "P6_3/mmc", "property": "Bader charges", "method": {"name": "r²SCAN, with Bader's analysis of the density", "program": "our DFT code", "known_error": "In our tests on over 100 crystals, our DFT code's and VASP's mean charges of an element differed by 0.01 e in the median, and by about 0.3 e at most, in perchlorates, where our DFT code's match a calculation with all the electrons."}, "notes": ["A Bader charge is not an oxidation state: in a salt it's usually smaller, and in an alloy it also counts how the atoms share the space.", "Our own script averages the atoms' charges, and gives any maximum of the density on a bond between two like atoms of a non-metal or metalloid to those atoms.", "Electrons between the atoms, as in an electride, count as an atom's unless the density has a maximum there.", "The remaining notes are on the crystal's structure and ground state.", "r²SCAN can choose the wrong magnetic order in a metal."], "caution": "The crystal's structure or ground state is in some doubt; see the notes after the results.", "values": {"mean_charges_e": {"Gd": 1.27, "Ru": -2.98, "Al": 0.15}, "mean_basin_volumes_Å3": {"Gd": 18.5, "Ru": 30.5, "Al": 16.5}}, "structure": {"cell": {"a": 5.531, "c": 8.819}, "sites": [["Gd", "4f", "1/3", "2/3", 0.053], ["Ru", "2a", 0, 0, 0], ["Al", "6h", 0.8393, 0.6786, 0.25]], "relaxed_in": "r²SCAN", "starting_structure": "a calculated one from the Alexandria database"}, "ground_state": {"method": "r²SCAN", "program": "our DFT code", "energy_above_hull_meV_per_atom": 0, "magnetic_order": "ferromagnetic", "kind_of_order_is_decided_in_this_method": false}, "notes_on_the_results": {"notes": ["The remaining notes are on the crystal's structure and ground state.", "The magnetic order is undecided, since the lowest states are too close to rank with confidence."]}, "run_times": {"this_property": ["Our DFT code, r²SCAN single point with Bader charges (12 atoms, 600 k-points, spin-polarised): 46 s on 16 vCPUs (Intel Xeon)."]}}